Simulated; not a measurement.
{"series": "A molecule breaks one of a surface atom's bonds (the etchant: H₂O₂; the proton's relay: none; the surface: Si(111), with one H on each top Si atom; the site: 1; the atom's end groups at first: F; the kind of bond: one to the solid; the earlier steps' gas: HF)", "what_changes": "the number of earlier steps on that atom", "about": "These values are gathered from the members' own records, and the series may have further members that aren't given here. A pair of members is compared in the methods that have both. The methods disagree on it if two put it in opposite orders, each by more than any stated margin, and it's otherwise too close to tell if one is within that margin. Signs are counted likewise. A percentage is null where the mean size is within the margin. Agreement between methods doesn't show that they're right.", "quantities": [{"quantity": "the reaction energy, in eV", "methods_and_checks": [{"for": ["0, (*Si)₃SiF, bond to *Si (a back bond)", "1, (*Si)₂SiF₂, bond to *Si (a back bond)"], "about": "Plane-wave PAW DFT on slabs in the DFT code, with no zero-point terms. A learned potential proposed the structures, r²SCAN+rVV10 converged them, and any other method is a single point on those. Where 17 saddles from the same search were set against experiments, mostly for small molecules on silicon and metals, r²SCAN+rVV10's energy from the gas was off by 0.38 eV on average (70% of their mean size), and too low in 16. Against seven measured activation energies of eliminations from silanes, halodisilanes and germanes in the gas, r²SCAN+rVV10 with zero-point terms was off by 0.18 eV on average (8%), and missed our mark on the changes between like reactions (0.28 eV off, or about 100% of their mean size). On those molecules ωB97M-V (7%) and CCSD(T) (5%) met our marks. The highest step of one atom's removal didn't predict the measured activation energies of eight whole etches of Si and SiO₂, and missed our mark. Three of those, all by halogens or their atoms, had a stage for which no path to a stable product was found, and the other five were off by 0.8 eV on average (about 80%). RPBE has no dispersion term, so can put a state that dispersion binds, as it does a large adsorbed molecule, far too high. The methods' agreement is therefore also counted without it."}, {"for": ["2, (*Si)SiF₃, bond to *Si (a back bond)"], "about": "Plane-wave PAW DFT on slabs in the DFT code, with no zero-point terms. A learned potential proposed the structures, r²SCAN+rVV10 converged them, and any other method is a single point on those. Where 17 saddles from the same search were set against experiments, mostly for small molecules on silicon and metals, r²SCAN+rVV10's energy from the gas was off by 0.38 eV on average (70% of their mean size), and too low in 16. Against seven measured activation energies of eliminations from silanes, halodisilanes and germanes in the gas, r²SCAN+rVV10 with zero-point terms was off by 0.18 eV on average (8%), and missed our mark on the changes between like reactions (0.28 eV off, or about 100% of their mean size). On those molecules ωB97M-V (7%) and CCSD(T) (5%) met our marks. The highest step of one atom's removal didn't predict the measured activation energies of eight whole etches of Si and SiO₂, and missed our mark. Three of those, all by halogens or their atoms, had a stage for which no path to a stable product was found, and the other five were off by 0.8 eV on average (about 80%). RPBE has no dispersion term, so can put a state that dispersion binds, as it does a large adsorbed molecule, far too high. The methods' agreement is therefore also counted without it. A value “on a cluster” is a hybrid's on the slab, corrected to the named method on a cluster that is cut from it, and so isn't independent of that hybrid's."}], "members": [{"member": "0, (*Si)₃SiF, bond to *Si (a back bond)", "note": "Its own record lists a doubt. A search for the etchant's first reaction there has a record of its own.", "r²SCAN+rVV10": -3.77, "HSE06-D3(BJ)": -3.57, "rev-vdW-DF2": -3.43, "RPBE": -2.52, "ωB97M-V": -3.92}, {"member": "1, (*Si)₂SiF₂, bond to *Si (a back bond)", "note": "Its own record lists a doubt. A search for the etchant's first reaction there has a record of its own.", "r²SCAN+rVV10": -4.81, "HSE06-D3(BJ)": -4.56, "rev-vdW-DF2": -4.41, "RPBE": -3.58, "ωB97M-V": -4.93}, {"member": "2, (*Si)SiF₃, bond to *Si (a back bond)", "note": "Its own record lists a doubt. A search for the etchant's first reaction there has a record of its own. Earlier steps left its group in a pit, and the value includes the relief of any strain there.", "r²SCAN+rVV10": -5.24, "CCSD(T) on a cluster": -5.35, "HSE06-D3(BJ)": -5.01, "rev-vdW-DF2": -4.93, "RPBE": -5.05, "ωB97M-V on a cluster": -5.26}], "agreement": {"margin": 0.03, "all methods but RPBE and CCSD(T) on a cluster and ωB97M-V on a cluster": {"on_each_member's_sign": {"agree": 3, "disagree": 0}, "on_each_pair's_order": {"agree": 3, "disagree": 0}}, "all methods": {"on_each_member's_sign": {"agree": 3, "disagree": 0}, "on_each_pair's_order": {"agree": 3, "disagree": 0}}, "HSE06-D3(BJ) against r²SCAN+rVV10": {"on_each_member's_sign": {"agree": 3, "disagree": 0}, "on_each_pair's_order": {"agree": 3, "disagree": 0}, "mean_difference": 0.227, "mean_absolute_difference_as_percent_of_the_mean_size": 4.9, "mean_absolute_difference_in_changes_between_members_as_percent_of_their_mean_size": 3.4}, "rev-vdW-DF2 against r²SCAN+rVV10": {"on_each_member's_sign": {"agree": 3, "disagree": 0}, "on_each_pair's_order": {"agree": 3, "disagree": 0}, "mean_difference": 0.35, "mean_absolute_difference_as_percent_of_the_mean_size": 7.6, "mean_absolute_difference_in_changes_between_members_as_percent_of_their_mean_size": 6.1}, "ωB97M-V against r²SCAN+rVV10": {"on_each_member's_sign": {"agree": 2, "disagree": 0}, "on_each_pair's_order": {"agree": 1, "disagree": 0}, "mean_difference": -0.135, "mean_absolute_difference_as_percent_of_the_mean_size": 3.1, "mean_absolute_difference_in_changes_between_members_as_percent_of_their_mean_size": 2.9}, "RPBE against r²SCAN+rVV10": {"on_each_member's_sign": {"agree": 3, "disagree": 0}, "on_each_pair's_order": {"agree": 3, "disagree": 0}, "mean_difference": 0.89, "mean_absolute_difference_as_percent_of_the_mean_size": 19.3, "mean_absolute_difference_in_changes_between_members_as_percent_of_their_mean_size": 72.1}}}]}